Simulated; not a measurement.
{"formula": "ZrIrPdAl", "space_group": "F-43m", "property": "band gap", "method": {"name": "HSE06, without phonons or spin–orbit coupling", "program": "dft", "known_error": "In our tests HSE06 closed several narrow gaps, of up to 0.3 eV, and an optical one of 0.75 eV. A zero can also be false where the real crystal has a lower symmetry."}, "values": {"band_gap_eV": 0.0, "band_gap_with_spin_orbit_eV": null}, "structure": {"cell": {"a": 6.375}, "sites": [["Zr", "4a", 0, 0, 0], ["Ir", "4c", 0.25, 0.25, 0.25], ["Pd", "4d", 0.75, 0.75, 0.75], ["Al", "4b", 0.5, 0.5, 0.5]], "relaxed_in": "r²SCAN", "starting_structure": "a calculated one from the Alexandria database"}, "ground_state": {"method": "r²SCAN", "program": "dft", "energy_above_hull_meV_per_atom": 63, "band_gap_eV": 0.0, "band_gap_with_spin_orbit_eV": 0.0, "magnetic_order": "none"}, "notes_on_the_results": {"notes": ["HSE06 with spin–orbit coupling wasn't run, since so plain a metal would have no gap with it either."]}, "run_times": {"this_property": ["HSE06 single point with band energies (4 atoms, 6×6×6 k-mesh, bands at 4 k-points): 12 s on 16 vCPUs (AMD EPYC)."]}}